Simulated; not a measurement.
{"formula": "Cs4Bi2CuCl12", "space_group": "C2/m", "property": "refractive index and optical absorption", "method": {"name": "r²SCAN+rVV10 by independent particles, moved to HSE06's gap, without excitons, local fields, phonons or spin–orbit coupling", "program": "dft", "known_error": "We have no test on magnets, and in our tests on 54 other crystals with direct gaps over 1.2 eV, it missed the refractive index measured below the gap by 3% on average."}, "notes": ["The onsets share the error of HSE06's gap. In our tests on 44 magnetic insulators of 3d metals, HSE06 missed the measured gap, mostly an edge of absorption, by 0.7 eV on average, and was usually too wide.", "The remaining notes are on the crystal's structure and ground state.", "r²SCAN binds monovalent Cu in halides too weakly against divalent Cu and the metal, by 0.3 to 0.5 eV for each Cu atom in our tests against measurement. So it makes the real CuCl, CuBr and CuI unstable, and halides with less Cu too stable.", "Without a U, the gap in r²SCAN+rVV10 of a compound with moments on an open d shell can be several times too narrow.", "r²SCAN+rVV10 can choose the wrong magnetic order, or give one to a crystal that really has none."], "caution": "Some of these results are doubtful; see the notes after them.", "values": {"refractive_index_at_long_wavelengths": 1.97, "electronic_permittivity": 3.86, "refractive_index_at_589_nm": 2.27, "refractive_index_at_589_nm_by_polarisation": {"at 30° from a": 1.81, "at 26° from c": 2.06, "at 38° from b": 2.82}, "birefringence_at_long_wavelengths": 0.181, "birefringence_at_589_nm": 1.006, "abbe_number": null, "onset_of_direct_absorption_at_1_per_μm_eV": 1.96, "onset_above_band_gap_eV": 0.03, "onset_of_direct_absorption_at_10_per_μm_eV": 2.02, "direct_absorption_at_589_nm_per_μm": 13, "efficiency_of_an_ideal_solar_cell_0.5_μm_thick_by_direct_absorption_percent": 23.2}, "structure": {"cell": {"a": 13.063, "b": 7.296, "c": 13.066, "beta": 111.95}, "sites": [["Cs", "4i", 0.1231, 0, 0.3768], ["Cs", "4i", 0.3739, 0, 0.1268], ["Bi", "4i", 0.2504, 0, 0.7449], ["Cu", "2a", 0, 0, 0], ["Cl", "4i", 0.1272, 0, 0.8747], ["Cl", "4i", 0.375, 0, 0.6265], ["Cl", "8j", 0.1111, 0.2249, 0.1119], ["Cl", "8j", 0.1274, 0.2515, 0.625]], "relaxed_in": "r²SCAN+rVV10", "starting_structure": "a guess, made by putting other elements into another crystal's structure, and relaxing or resizing it with learned potentials"}, "ground_state": {"method": "r²SCAN+rVV10", "program": "dft", "energy_above_hull_meV_per_atom": 1, "magnetic_order": "antiferromagnetic"}, "notes_on_the_results": {"notes": ["Every transition is moved up by 1.23 eV, which makes the least direct gap 1.96 eV, as in HSE06. The band gap in HSE06 is 1.93 eV, and without phonons nothing is absorbed between the two. The calculated cell, of 38 atoms, is nearly 4 copies of a smaller one, whose bands it folds together, so the least direct gap here may be an indirect gap of that smaller cell.", "The transition across r²SCAN+rVV10's least direct gap is weak: its Kane energy 2|p|²/m is 0.13 eV, as a mean over polarisations. No transition at that point up to 3.0 eV higher has a mean Kane energy of 1 eV. But absorption is strong just above that gap, so the transition across the least direct gap doesn't describe the edge.", "The polarisations' onsets lie close together: their spread, from where one reaches 1 per μm to where all do, is 0.04 eV.", "Up to 9 eV, the mean ε₂, smoothed by 0.1 eV, has 5 peaks, of which the lowest in energy and the most prominent are 2.3 at 2.1 eV, 0.99 at 4.6 eV, 4.2 at 6.0 eV and 2.9 at 7.5 eV.", "Light of 589 nm lies above the direct gap, so the index there is the real part of a complex one, which we haven't tested and which can change fast with the wavelength. The mean index doesn't rise from 656 nm to 486, where it is 2.31 and 1.85, so it has no Abbe number.", "Sunlight (AM1.5G) offers 16.3 mA/cm² above the band gap of 1.93 eV, of which a film 500 nm thick on a mirror, with no reflection at its front, absorbs 15.5. With only the radiative loss of a perfect absorber with that gap, a film's efficiency would be 23.2%. That is as uncertain as the absorption near the edge.", "The shift exceeds the gap that it corrects, so the strength of the absorption near the edge is uncertain. Where that absorption is strong, the index is uncertain too, even at long wavelengths. In a magnet one shift for all transitions is crude, and those within an ion's own shell, which colour many such crystals, are missing. If p, d or f levels of Bi form a band edge, spin–orbit coupling mixes them, which can brighten a weak or forbidden transition, though not one that parity forbids.", "The remaining notes are on the crystal's structure and ground state.", "The ground state's band edges weren't searched for again with spin–orbit coupling, so its gap with that may be too wide."]}, "run_times": {"this_property": ["HSE06 single point with band energies (38 atoms, 6 k-points, bands at 7 k-points, spin-polarised): 2.6 min on 32 vCPUs (Intel Xeon).", "r²SCAN+rVV10 single point with independent-particle optics (38 atoms, 32 k-points, 16-point k-mesh for the optics, 370 bands, k·p interpolation between the k-points, spin-polarised): 4.2 min on 16 vCPUs (Intel Xeon).", "r²SCAN+rVV10 single point with independent-particle optics (38 atoms, 32 k-points, 1 k-point for the optics, 60 empty bands, spin-polarised): 3.7 min on 16 vCPUs (Intel Xeon).", "Together these used 3.5 vCPU-hours."]}}